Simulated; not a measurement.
{"formula": "AlSiS", "space_group": "R-3m", "property": "Seebeck coefficient against doping and temperature", "of": {"carriers": "electrons"}, "method": {"name": "Boltzmann equation at a constant relaxation time, on HSE06's bands with spin–orbit coupling, as our own script fitted them to its levels and r²SCAN's", "program": "The DFT code and BoltzTraP2 26.3.1", "known_error": "In our only tests with gaps over 1 eV in r²SCAN, on three oxides and TiCoSb, whose gaps reach 2.2 eV, it fell short of all 14 measured coefficients, typically by a third. Our checks add no k-points between the lines that a note describes, so a value can occasionally be off by several times what they show, above all where many bands cross near an edge, as in a supercell."}, "notes": ["Each mass is that of one parabolic band with as many electrons and the same conductivity or Seebeck coefficient.", "The values without an axis are for grains of all orientations side by side.", "While one sign of carrier conducts, the coefficient depends on how the relaxation time changes with energy, and not on its length. The second set of values has scattering in proportion to the density of states, which in doped crystals missed measurements by more, nearly always falling short, and sometimes had the wrong sign.", "The highest power factor is sought among the dopings of 10¹⁷ to 10²¹ per cm³ that give the coefficient the carriers' own sign, and leave the Fermi level within 0.5 eV of the gap.", "Doping only moves the Fermi level in the static crystal's bands, which is crude at 10²¹ per cm³. Phonon drag and polarons are left out, and whether the crystal can be so doped or so heated isn't calculated."], "caution": "The crystal's structure or ground state is in some doubt; see the notes after the results.", "values": {"net_doping_per_cm3": [1e+18, 1e+19, 1e+20, 1e+21], "seebeck_coefficient_microvolt_per_K": {"300 K": [-550, -352, -164, -39], "600 K": [-630, -432, -238, -77], "900 K": [-679, -481, -286, -114]}, "seebeck_coefficient_with_scattering_by_density_of_states_microvolt_per_K": {"300 K": [-519, -322, -136, -20], "600 K": [-594, -396, -202, -41], "900 K": [-635, -438, -242, -65]}, "seebeck_coefficient_by_axis_microvolt_per_K": {"a": {"300 K": [-547, -349, -161, -40], "600 K": [-629, -431, -236, -82], "900 K": [-681, -484, -288, -123]}, "c": {"300 K": [-558, -361, -170, -38], "600 K": [-635, -436, -241, -66], "900 K": [-674, -475, -278, -88]}}, "conductivity_over_relaxation_time_1e18_per_ohm_m_s": {"300 K": [0.048, 0.48, 4.8, 44], "600 K": [0.047, 0.47, 4.7, 43], "900 K": [0.045, 0.45, 4.5, 41]}, "conductivity_over_relaxation_time_by_axis_1e18_per_ohm_m_s": {"a": {"300 K": [0.053, 0.53, 5.3, 47], "600 K": [0.051, 0.51, 5.1, 46], "900 K": [0.049, 0.49, 4.9, 45]}, "c": {"300 K": [0.038, 0.38, 3.9, 39], "600 K": [0.039, 0.39, 4.0, 36], "900 K": [0.038, 0.38, 3.8, 32]}}, "undoped_seebeck_coefficient_microvolt_per_K": {"900 K": 79}, "undoped_seebeck_coefficient_with_scattering_by_density_of_states_microvolt_per_K": {"900 K": 395}, "undoped_seebeck_coefficient_by_axis_microvolt_per_K": {"a": {"900 K": 236}, "c": {"900 K": -1026}}, "undoped_conductivity_over_relaxation_time_1e18_per_ohm_m_s": {"900 K": 0.0015}, "undoped_conductivity_over_relaxation_time_by_axis_1e18_per_ohm_m_s": {"a": {"900 K": 0.002}, "c": {"900 K": 0.00057}}, "undoped_carriers_of_each_sign_per_cm3": {"900 K": 1.5e+16}, "fermi_level_above_the_conduction_band_bottom_eV": {"300 K": [-0.1, -0.04, 0.03, 0.24], "600 K": [-0.26, -0.14, -0.01, 0.23], "900 K": [-0.43, -0.25, -0.06, 0.21]}, "conductivity_mass_in_electron_masses": {"300 K": [0.59, 0.59, 0.58, 0.63], "600 K": [0.6, 0.6, 0.6, 0.66], "900 K": [0.62, 0.62, 0.62, 0.69]}, "seebeck_mass_in_electron_masses": {"300 K": [1.5, 1.5, 1.5, 1.3], "600 K": [1.4, 1.4, 1.4, 1.3], "900 K": [1.4, 1.4, 1.4, 1.4]}, "highest_power_factor_over_relaxation_time_1e10_W_per_m_K2_s": {"300 K": 13, "600 K": 32, "900 K": 55}, "doping_at_that_power_factor_per_cm3": {"300 K": 1e+20, "600 K": 3e+20, "900 K": 6e+20}, "seebeck_coefficient_at_that_power_factor_microvolt_per_K": {"300 K": -144, "600 K": -148, "900 K": -145}, "gap_of_these_bands_eV": 1.47}, "structure": {"cell": {"a": 3.698, "c": 32.563}, "sites": [["Al", "6c", 0, 0, 0.2544], ["Si", "6c", 0, 0, 0.1799], ["S", "6c", 0, 0, 0.3828]], "relaxed_in": "r²SCAN+rVV10", "starting_structure": "a calculated one from the Alexandria database"}, "ground_state": {"method": "r²SCAN+rVV10", "program": "dft", "energy_above_hull_meV_per_atom": 24, "magnetic_order": "none"}, "notes_on_the_results": {"notes": ["The bands are r²SCAN's, corrected by a fit to HSE06's own levels at 58 k-points. Near the edges the fit misses a point that is left out of it by about 1 meV, on average.", "The bands have a gap of 1.47 eV, against a gap of 1.12 eV in r²SCAN with spin–orbit coupling.", "Within 0.3 eV of their bottom, the conduction bands have minima at the zone-boundary point k = (0, 0.5, 1) (3 valleys). Here k is in the reciprocal axes of the conventional cell. Valleys with a barrier of under 15 meV between them count as one. Where two bands cross, the interpolation can make the crossing look like a valley.", "The sums count the calculated bands' states within 1.2 eV of the band edges, with BoltzTraP2's limit on the Fermi function's argument (fd._FD_XMAX) set to 60. For the second set, our script finds the mean squared velocity at each energy in bins of 0.005 meV, on up to eight randomly shifted k-meshes.", "BoltzTraP2 interpolated the bands from 550 k-points that symmetry leaves distinct, and misses further points near the edges by about 1 meV. The crystal's lattice planes lie up to 10.9 Å apart, so each k-point near a band edge was put on a line of 12 across the zone, at right angles to those planes. As a check, the sums were repeated with lines of half as many, and with a Fourier series that is smoother from one line to the next, each time with other random shifts. That changes the given tables of Seebeck coefficients and conductivities by 2% or less, with a coefficient's size taken as at least 86 μV/K and at most 500.", "The undoped values hang on the gap, and the coefficient above all on the assumption that electrons and holes have the same relaxation time. At 900 K they hold only for a perfect crystal, since a real one's defects can outnumber so few carriers. At 300 and 600 K so few carriers cross the gap that they aren't given.", "The remaining notes are on the crystal's structure and ground state.", "At its size, the gap in r²SCAN+rVV10 is typically 20 to 40% too narrow, by our tests, and can be under half the real one."]}, "run_times": {"this_property": ["r²SCAN single point, 2 runs (6 atoms): 4 s (100 k-points) and 4 s (432 k-points) on 4 vCPUs (AMD EPYC).", "r²SCAN single point with band energies, 2 runs (6 atoms, 100 k-points): 5 s (bands at 18 k-points) and 6 s (bands at 59 k-points) on 4 vCPUs (AMD EPYC).", "r²SCAN+SOC single point with band energies, 3 runs (6 atoms, 100 k-points): from 7 s (bands at 49 k-points) to 10 s (bands at 138 k-points) on 16 vCPUs (AMD EPYC), summing to 25 s.", "r²SCAN+SOC single point with band energies, 2 runs (6 atoms, 100 k-points): 7 s (bands at 10 k-points) and 8 s (bands at 6 k-points) on 4 vCPUs (AMD EPYC).", "Gaussian-process model of a hybrid's correction to the bands, 3 runs: 1 to 2 s each on 4 vCPUs (AMD EPYC), summing to 4 s.", "HSE06+SOC single point with band energies, 2 runs (6 atoms, 64 k-points, light settings): 33 s (bands at 20 k-points) and 36 s (bands at 28 k-points) on 16 vCPUs (AMD EPYC).", "r²SCAN+SOC single point with band energies, 2 runs (6 atoms, 100 k-points): 18 s (bands at 147 k-points) and 19 s (bands at 146 k-points) on 16 vCPUs (Intel Xeon).", "BoltzTraP2, band interpolation and Boltzmann transport, 3 runs (6 atoms, 7 bands): from 8 s (430 irreducible k-points) to 10 s (550 irreducible k-points) on 4 vCPUs (AMD EPYC), summing to 27 s.", "BoltzTraP2, band interpolation and search for valleys (6 atoms, 7 bands, 263 irreducible k-points): 6 s on 4 vCPUs (AMD EPYC).", "Together these used 40 vCPU-minutes."]}}